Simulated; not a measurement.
{"formula": "La2ScAu3Ge4", "space_group": "P-4m2", "property": "Bader charges", "method": {"name": "r²SCAN, with Bader's analysis of the density", "program": "our DFT code", "known_error": "In our tests on over 100 crystals, our DFT code's and VASP's mean charges of an element differed by 0.01 e in the median, and by about 0.3 e at most, in perchlorates, where our DFT code's match a calculation with all the electrons."}, "notes": ["Sites are numbered by element in the order of the structure's list, and are given only where an element's atoms differ by 0.05 e or more.", "A Bader charge is not an oxidation state: in a salt it's usually smaller, and in an alloy it also counts how the atoms share the space.", "Our own script averages the atoms' charges, and gives any maximum of the density on a bond between two like atoms of a non-metal or metalloid to those atoms.", "Electrons between the atoms, as in an electride, count as an atom's unless the density has a maximum there.", "The values leave out spin–orbit coupling."], "structure": {"cell": {"a": 4.434, "c": 10.987}, "sites": [["La", "2g", 0, 0.5, 0.2633], ["Sc", "1a", 0, 0, 0], ["Au", "1b", 0.5, 0.5, 0], ["Au", "2g", 0, 0.5, 0.6252], ["Ge", "1c", 0.5, 0.5, 0.5], ["Ge", "1d", 0, 0, 0.5], ["Ge", "2g", 0, 0.5, 0.8573]], "relaxed_in": "r²SCAN", "starting_structure": "a calculated one from the Alexandria database"}, "values": {"mean_charges_e": {"La": 1.62, "Sc": 1.5, "Au": -1.05, "Ge": -0.39}, "charges_of_unlike_sites_e": {"Au1": -1.09, "Au2": -1.03, "Ge1": 0.06, "Ge2": 0.07, "Ge3": -0.85}, "mean_basin_volumes_Å3": {"La": 23.0, "Sc": 12.1, "Au": 25.0, "Ge": 20.7}}, "ground_state": {"method": "r²SCAN", "program": "our DFT code", "energy_above_hull_meV_per_atom": 75, "magnetic_order": "none"}, "run_times": {"this_property": ["Our DFT code, r²SCAN single point with Bader charges (10 atoms, 384 k-points): 45 s on 4 vCPUs (AMD EPYC)."]}}